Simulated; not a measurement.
{"material": "amorphous SiO₂/largely crystalline HfO₂ with an oxide layer of 50% Dy and 50% La", "family": "dipole layers between amorphous silica and largely crystalline hafnia", "design": {"dopant": "La", "codopant": "Dy", "share": 50}, "added_cations_1e14_per_cm2": {"Dy": 3.63, "La": 3.63}, "method": "Learned potentials made this structure. NEP89 quenched the two films, and PET-MAD relaxed them, and then, with every mass set to 25 u, melted the middle of the stack at 5000 K, held it at 3200 K for 4.5 ps, cooled it to 1400 K in 9 ps and then to 100 K, and relaxed it. r²SCAN in our DFT code at 500 eV (PAW, Γ point, dipole correction) then relaxed it for up to 12 steps, towards 0.12 eV/Å. Atoms tagged 0 stayed where the potentials put them, and those tagged 2 moved as one body. The undoped stacks' and crystalline oxides' values were calculated beforehand in our DFT code, with the same PAW files. A threshold shift is the vacuum step of a blank, which is the same stack with a layer of HfO₂, less this stack's. The learned potential is poor for open 4f shells, so it melted Y in place of Dy, and only the DFT relaxation tells the two apart. There Dy is trivalent, with its 4f electrons held in the core, so their levels are left out of the gap.", "check_against_measurements": "This method missed its check: for six elements, differences between mean shifts were 0.32 V off, where 0.25 was allowed and predicting no change gives 0.44. That supports a large change's direction, and not its size. The other quantities are unchecked. Measured with Dy alone, in other stacks: about −0.25 V from a 1 nm cap, of which an unknown share reached the interface (Van Elshocht et al., Journal of Vacuum Science and Technology B 27, 209, 2009).", "limits": "There is no silicon channel, gate metal or fixed charge, and the layer was put at the interface by hand. The potentials have no explicit long-range electrostatics. PET-MAD's energies favour large dipoles more than r²SCAN's do, so it probably exaggerates differences between layers. The slab's free faces can set its gap. The melt's height is fixed by an assumed volume for each oxide, which the added thickness mostly repeats.", "note": "This is one small glass. Its step scatters from glass to glass by 0.6 to 1.2 V, depending on the layer, so only the mean of many is a prediction. A state's shares are as our DFT code divides it among the atoms, and another division would give other shares.", "caution": "Some of these results are doubtful; see the notes after them.", "zero_of_the_shifts": "The blank only adds HfO₂ to HfO₂, which should shift nothing, yet its vacuum step lies 0.26 ± 0.05 V from that of the stack with no layer, for an unknown cause. So the zero of these shifts is unsure by about that much, and those from the blank were mostly more negative than the measured ones.", "threshold_shift_of_all_cells_V": {"mean": -0.479, "standard_error": 0.073, "cells": 128, "mean_from_the_stack_with_no_layer": -0.215}, "r2SCAN": {"vacuum_step_hafnia_less_silica_eV": -0.733, "slab_gap_eV": 4.021, "highest_filled_state_shares": {"Si": 0.0, "O": 0.93, "Hf": 0.04, "La": 0.0, "Dy": 0.02}, "lowest_empty_state_shares": {"Si": 0.0, "O": 0.4, "Hf": 0.56, "La": 0.04, "Dy": 0.0}, "threshold_shift_V": -0.867, "largest_force_left_eV_per_angstrom": 0.108, "dopants": {"Dy": {"effective_coordination_number": 5.59, "oxygen_bond_angstrom": 2.288, "share_of_its_oxygens_on_Si": 0.45, "share_of_its_oxygens_on_Hf": 0.7}, "La": {"effective_coordination_number": 4.45, "oxygen_bond_angstrom": 2.375, "share_of_its_oxygens_on_Si": 0.68, "share_of_its_oxygens_on_Hf": 0.42}}, "Si_O_Si_bridges": 39, "oxygens_on_one_Si": 18, "O_O_bonds": 0}, "structure_from_the_learned_potentials": {"cell_angstrom": [10.5, 10.5, 29.0], "elements": "Si Si Si Si O Si O O O O O O O O Si O Si O O O O Si Si O Si O Si Si O Si O Si O O Si O O Si Si O Si O O O Si O Si O O O O O O O O Si O O O Si O O O O O O Si O O O Si O O O O Hf Hf Hf O O Hf O Hf O Hf O O Hf O O Hf Hf O O Hf Hf O O Hf Hf O O O O Hf O O Hf O Hf O O Hf O O O O O O O Hf O O O O Hf Hf O O O O O Hf Hf O O O O O O O O Hf Hf O La Dy O Dy O O La La Dy O O La O O Dy O O O O", "tags": "10110101010010101001100110010000001010010001110011011111001011010101111012222222211112211112212111111122111221212121221211121121221112221212222211111111111111111111", "positions_angstrom": [[5.483, 1.175, 10.826], [0.029, 0.477, 6.079], [3.771, 3.294, 12.053], [1.365, 0.973, 9.73], [0.359, 4.674, 5.439], [10.011, 3.385, 10.601], [9.82, 3.483, 7.461], [6.043, 0.487, 14.313], [0.684, 6.24, 7.649], [7.751, 6.233, 14.501], [0.181, 1.954, 5.427], [3.672, 9.9, 7.731], [0.388, 7.178, 9.994], [10.15, 7.222, 5.45], [4.881, 3.707, 9.349], [7.643, 7.976, 5.528], [10.434, 5.938, 9.054], [6.54, 6.491, 7.326], [8.519, 3.264, 5.159], [4.949, 10.281, 10.069], [8.599, 0.621, 13.771], [5.299, 6.483, 8.338], [2.772, 0.63, 7.129], [2.342, 2.793, 12.601], [7.108, 1.031, 13.235], [7.267, 3.893, 7.381], [9.726, 9.904, 8.599], [2.004, 7.048, 15.842], [4.418, 3.445, 7.83], [9.18, 8.419, 5.955], [9.658, 9.838, 5.279], [4.358, 3.107, 6.26], [4.987, 6.878, 5.248], [2.139, 1.494, 8.357], [1.665, 7.791, 10.891], [1.559, 10.446, 6.287], [2.87, 0.362, 13.703], [0.732, 6.16, 6.019], [6.57, 6.749, 5.738], [5.196, 7.971, 9.067], [3.713, 6.039, 5.91], [9.44, 8.628, 7.574], [3.912, 6.239, 7.514], [3.717, 3.76, 10.474], [4.033, 9.208, 9.17], [0.948, 8.777, 11.917], [8.556, 4.02, 8.336], [9.779, 0.637, 7.523], [4.451, 4.403, 12.999], [7.945, 8.403, 12.901], [2.232, 6.563, 5.517], [0.263, 2.036, 10.169], [5.536, 5.239, 9.373], [5.107, 6.52, 17.678], [8.564, 3.304, 9.786], [6.941, 7.405, 13.732], [7.074, 5.351, 5.088], [8.817, 5.601, 8.659], [9.824, 3.533, 12.186], [9.993, 3.36, 5.85], [0.344, 4.622, 9.925], [2.324, 0.743, 11.013], [3.708, 4.437, 5.562], [0.651, 10.055, 9.345], [3.584, 1.677, 6.171], [2.57, 6.722, 11.696], [7.146, 3.866, 5.756], [5.783, 2.364, 9.746], [2.774, 8.562, 9.886], [8.533, 9.812, 9.666], [2.016, 1.16, 12.612], [5.812, 2.971, 5.526], [10.028, 1.519, 17.808], [0.688, 6.674, 23.859], [7.692, 6.674, 23.852], [4.191, 0.055, 22.382], [5.94, 2.719, 23.482], [7.691, 0.057, 22.383], [5.941, 4.19, 22.09], [9.443, 6.718, 21.897], [9.44, 2.719, 23.489], [0.447, 0.999, 12.966], [5.894, 10.021, 19.221], [0.812, 0.158, 20.269], [9.522, 10.207, 16.861], [5.942, 6.718, 21.896], [9.441, 4.19, 22.098], [4.411, 4.916, 16.928], [0.515, 6.716, 15.298], [6.365, 8.154, 19.468], [9.423, 1.03, 19.721], [7.691, 5.305, 22.379], [7.687, 3.867, 23.91], [8.313, 2.827, 19.451], [0.691, 5.307, 22.385], [6.639, 9.731, 15.777], [5.648, 4.14, 18.56], [7.658, 0.171, 20.245], [9.677, 2.448, 13.871], [2.541, 1.168, 19.703], [0.601, 2.574, 15.293], [9.594, 9.612, 18.704], [2.437, 1.47, 21.9], [2.44, 9.443, 22.098], [1.04, 2.74, 17.198], [7.923, 4.955, 17.673], [1.976, 7.674, 17.347], [0.689, 0.057, 22.385], [5.942, 1.467, 21.899], [5.905, 6.271, 19.504], [2.437, 6.721, 21.901], [8.509, 3.636, 15.149], [4.191, 5.306, 22.381], [5.34, 9.778, 17.249], [4.192, 6.672, 23.855], [7.539, 5.302, 20.29], [9.44, 9.441, 22.093], [4.192, 3.864, 23.908], [10.408, 4.304, 17.55], [5.942, 9.439, 22.093], [5.944, 2.851, 19.994], [6.027, 1.528, 18.624], [2.734, 4.115, 17.786], [0.69, 1.424, 23.86], [5.854, 8.157, 14.677], [9.254, 4.847, 19.182], [2.44, 2.719, 23.485], [3.124, 5.809, 15.552], [7.689, 9.116, 23.91], [0.688, 9.117, 23.91], [0.757, 5.352, 20.189], [4.128, 5.505, 20.266], [2.482, 4.316, 19.77], [2.439, 7.969, 23.486], [4.191, 9.114, 23.909], [0.691, 3.867, 23.912], [0.625, 10.026, 15.735], [7.691, 1.424, 23.859], [4.157, 10.422, 20.175], [4.19, 1.422, 23.854], [2.441, 4.192, 22.096], [9.44, 1.47, 21.903], [5.941, 7.968, 23.482], [9.44, 7.968, 23.483], [5.682, 3.898, 15.789], [10.29, 9.149, 13.712], [6.64, 4.373, 13.909], [2.65, 8.097, 14.728], [9.227, 5.833, 16.188], [9.648, 6.71, 18.412], [1.217, 2.733, 19.555], [0.644, 7.875, 19.358], [2.977, 10.149, 15.815], [3.8, 6.605, 13.389], [8.432, 8.771, 15.888], [5.99, 6.648, 12.626], [7.128, 8.652, 10.776], [6.712, 0.433, 11.683], [2.432, 1.148, 17.699], [7.335, 2.932, 17.097], [4.655, 1.892, 11.998], [3.88, 2.749, 20.121], [7.291, 2.596, 12.968], [7.795, 0.746, 16.578]]}, "structure_after_r2SCAN": {"cell_angstrom": [10.5, 10.5, 29.0], "elements": "Si Si Si Si O Si O O O O O O O O Si O Si O O O O Si Si O Si O Si Si O Si O Si O O Si O O Si Si O Si O O O Si O Si O O O O O O O O Si O O O Si O O O O O O Si O O O Si O O O O Hf Hf Hf O O Hf O Hf O Hf O O Hf O O Hf Hf O O Hf Hf O O Hf Hf O O O O Hf O O Hf O Hf O O Hf O O O O O O O Hf O O O O Hf Hf O O O O O Hf Hf O O O O O O O O Hf Hf O La Dy O Dy O O La La Dy O O La O O Dy O O O O", "tags": "10110101010010101001100110010000001010010001110011011111001011010101111012222222211112211112212111111122111221212121221211121121221112221212222211111111111111111111", "positions_angstrom": [[5.446, 1.192, 10.813], [0.029, 0.477, 6.079], [3.712, 3.347, 11.995], [1.343, 0.984, 9.714], [0.359, 4.674, 5.439], [9.999, 3.401, 10.57], [9.82, 3.483, 7.461], [5.948, 0.323, 14.127], [0.684, 6.24, 7.649], [7.491, 6.164, 14.164], [0.181, 1.954, 5.427], [3.672, 9.9, 7.731], [0.32, 7.213, 9.959], [10.15, 7.222, 5.45], [4.873, 3.715, 9.338], [7.643, 7.976, 5.528], [10.421, 5.943, 9.042], [6.54, 6.491, 7.326], [8.519, 3.264, 5.159], [4.882, 10.299, 10.066], [8.555, 0.546, 13.82], [5.299, 6.483, 8.338], [2.772, 0.63, 7.129], [2.285, 2.848, 12.536], [7.095, 0.911, 13.178], [7.267, 3.893, 7.381], [9.726, 9.904, 8.599], [1.768, 7.113, 15.635], [4.418, 3.445, 7.83], [9.18, 8.419, 5.955], [9.658, 9.838, 5.279], [4.358, 3.107, 6.26], [4.987, 6.878, 5.248], [2.139, 1.494, 8.357], [1.615, 7.811, 10.83], [1.559, 10.446, 6.287], [2.771, 0.45, 13.674], [0.732, 6.16, 6.019], [6.57, 6.749, 5.738], [5.181, 7.989, 9.02], [3.713, 6.039, 5.91], [9.44, 8.628, 7.574], [3.912, 6.239, 7.514], [3.668, 3.771, 10.41], [4.012, 9.207, 9.161], [0.948, 8.856, 11.818], [8.556, 4.02, 8.336], [9.779, 0.637, 7.523], [4.397, 4.498, 12.896], [7.858, 8.444, 12.831], [2.232, 6.563, 5.517], [0.234, 2.047, 10.13], [5.542, 5.238, 9.366], [4.847, 6.619, 17.337], [8.543, 3.31, 9.778], [6.747, 7.42, 13.462], [7.074, 5.351, 5.088], [8.817, 5.601, 8.659], [9.78, 3.6, 12.14], [9.993, 3.36, 5.85], [0.343, 4.63, 9.898], [2.305, 0.776, 10.992], [3.708, 4.437, 5.562], [0.664, 10.054, 9.314], [3.584, 1.677, 6.171], [2.453, 6.697, 11.625], [7.146, 3.866, 5.756], [5.773, 2.374, 9.731], [2.757, 8.527, 9.832], [8.539, 9.873, 9.652], [1.928, 1.222, 12.567], [5.812, 2.971, 5.526], [9.568, 1.705, 17.499], [0.35, 6.893, 23.596], [7.353, 6.893, 23.588], [3.853, 0.274, 22.118], [5.602, 2.939, 23.218], [7.352, 0.276, 22.12], [5.602, 4.409, 21.826], [9.104, 6.938, 21.633], [9.101, 2.938, 23.225], [0.347, 1.053, 12.852], [5.555, 10.195, 18.966], [0.487, 0.358, 20.021], [9.147, 10.266, 16.647], [5.604, 6.937, 21.633], [9.103, 4.409, 21.834], [4.174, 4.947, 16.699], [0.256, 6.82, 15.117], [6.087, 8.33, 19.125], [9.098, 1.199, 19.466], [7.353, 5.524, 22.115], [7.348, 4.086, 23.646], [7.939, 3.004, 19.23], [0.353, 5.526, 22.121], [6.308, 9.592, 15.66], [5.318, 4.317, 18.377], [7.32, 0.372, 19.982], [9.558, 2.452, 13.752], [2.22, 1.369, 19.488], [0.489, 2.714, 15.105], [9.304, 9.786, 18.506], [2.099, 1.69, 21.636], [2.101, 9.662, 21.834], [0.704, 2.916, 17.021], [7.585, 5.118, 17.458], [1.756, 7.765, 17.137], [0.35, 0.276, 22.121], [5.604, 1.686, 21.635], [5.579, 6.446, 19.192], [2.098, 6.94, 21.637], [8.32, 3.617, 15.056], [3.852, 5.525, 22.117], [4.903, 9.84, 17.032], [3.854, 6.891, 23.591], [7.216, 5.528, 20.039], [9.101, 9.661, 21.829], [3.853, 4.084, 23.644], [10.058, 4.478, 17.328], [5.603, 9.658, 21.829], [5.648, 2.997, 19.762], [5.663, 1.693, 18.369], [2.428, 4.249, 17.545], [0.352, 1.644, 23.596], [5.614, 8.013, 14.486], [8.928, 5.058, 18.964], [2.102, 2.938, 23.221], [2.879, 5.881, 15.338], [7.351, 9.335, 23.646], [0.349, 9.336, 23.647], [0.436, 5.556, 19.932], [3.778, 5.737, 19.986], [2.177, 4.504, 19.52], [2.101, 8.188, 23.222], [3.853, 9.333, 23.645], [0.352, 4.086, 23.648], [0.316, 10.081, 15.624], [7.352, 1.643, 23.595], [3.82, 10.596, 19.918], [3.851, 1.642, 23.59], [2.102, 4.411, 21.832], [9.102, 1.689, 21.639], [5.603, 8.187, 23.218], [9.101, 8.187, 23.219], [5.478, 3.859, 15.652], [10.237, 9.081, 13.604], [6.514, 4.22, 13.816], [2.388, 8.182, 14.534], [8.883, 6.068, 16.011], [9.325, 6.893, 18.177], [0.866, 2.924, 19.312], [0.37, 8.029, 19.134], [2.677, 10.219, 15.784], [3.72, 6.726, 13.279], [8.126, 8.666, 15.841], [5.813, 6.989, 12.187], [7.051, 8.664, 10.675], [6.687, 0.424, 11.605], [2.06, 1.303, 17.504], [7.191, 2.975, 16.95], [4.643, 1.963, 11.977], [3.546, 2.944, 19.884], [7.32, 2.479, 12.904], [7.342, 0.65, 16.5]]}, "notes_on_the_results": {"known_limit": "Where our DFT code holds a lanthanide's 4f shell in the core, it uses pslibrary's PAW files with an added f projector. That projector was set by agreement with VASP, so a repeat in VASP isn't wholly independent. "}, "run_times": ["melt and quench of 2 cells with the learned potential PET-MAD, 64 runs (164 atoms): 2,774 to 5,912 s each on 4 vCPUs (AMD EPYC, Intel Xeon).", "r²SCAN relaxation in our DFT code, 128 runs (164 atoms): 111 to 2,070 s each on 16 vCPUs (AMD EPYC, Intel Xeon).", "HSE06 single point in our DFT code, 4 runs (164 atoms): 469 to 1,177 s each on 16 vCPUs (AMD EPYC, Intel Xeon)."]}